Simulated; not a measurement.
{"series": "Exchange of hydroxide, oxide or water for H₂O₂, to give M(IV) with 1 × peroxide, at a net charge of −2", "what_changes": "the element M", "about": "These values are gathered from the members' own records, and the series may have further members that aren't given here. A pair of members is compared in the methods that have both. The methods disagree on it if two put it in opposite orders, each by more than any stated margin, and it's otherwise too close to tell if one is within that margin. Signs are counted likewise. A percentage is null where the mean size is within the margin. Agreement between methods doesn't show that they're right.", "quantities": [{"quantity": "log₁₀ K of exchange, with 12 outer waters", "methods_and_checks": ["Single points in def2-TZVPD and SMD water, with any CCSD(T) in a local approximation (DLPNO) and near its basis limit, on B3LYP-D4's structures and vibrations of the lowest forms that a learned potential proposed, at 25 °C. Any CCSD(T) has ωB97M-V's outer waters. All methods share their arrangements, which scatter by about 6 kJ/mol a solute, so small differences between members may be chance. We found too few measured constants of this sort to check it. As a rough guide, this is the check of our binding constants. Against 553 binding constants that were measured, or follow from measured constants, ωB97M-V's values with 12 outer waters were 2.5 powers of ten off on average (50% of their mean size), with a mean error of +1.8."], "members": [{"member": "Ge", "note": "[Ge(OH)₆]²⁻ + H₂O₂ ⇌ [Ge(HO₂)(OH)₅]²⁻ + H₂O.", "ωB97M-V": 3.3, "PBE0-D3(BJ)": 3.5, "r²SCAN-D4": 3.2, "CCSD(T)": 4.1}, {"member": "Sn", "note": "[Sn(OH)₆]²⁻ + H₂O₂ ⇌ [Sn(HO₂)(OH)₅]²⁻ + H₂O.", "ωB97M-V": 2.5, "PBE0-D3(BJ)": 2.8, "r²SCAN-D4": 2.7, "CCSD(T)": 2.9}, {"member": "Hf", "note": "[Hf(OH)₆]²⁻ + H₂O₂ ⇌ [Hf(O₂)(OH)₄(H₂O)]²⁻ + H₂O. Its record lists a doubt.", "ωB97M-V": 4.5, "PBE0-D3(BJ)": 5.0, "r²SCAN-D4": 6.1, "CCSD(T)": 6.8}], "agreement": {"margin": 0.5, "all methods": {"on_each_member's_sign": {"agree": 3, "disagree": 0}, "on_each_pair's_order": {"agree": 2, "disagree": 0, "too_close_to_tell": 1}}, "PBE0-D3(BJ) against ωB97M-V": {"on_each_member's_sign": {"agree": 3, "disagree": 0}, "on_each_pair's_order": {"agree": 3, "disagree": 0}, "mean_difference": 0.333, "mean_absolute_difference_as_percent_of_the_mean_size": 9.7, "mean_absolute_difference_in_changes_between_members_as_percent_of_their_mean_size": 15.0}, "r²SCAN-D4 against ωB97M-V": {"on_each_member's_sign": {"agree": 3, "disagree": 0}, "on_each_pair's_order": {"agree": 2, "disagree": 0, "too_close_to_tell": 1}, "mean_difference": 0.567, "mean_absolute_difference_as_percent_of_the_mean_size": 18.4, "mean_absolute_difference_in_changes_between_members_as_percent_of_their_mean_size": 85.0}, "CCSD(T) against ωB97M-V": {"on_each_member's_sign": {"agree": 3, "disagree": 0}, "on_each_pair's_order": {"agree": 3, "disagree": 0}, "mean_difference": 1.17, "mean_absolute_difference_as_percent_of_the_mean_size": 34.0, "mean_absolute_difference_in_changes_between_members_as_percent_of_their_mean_size": 95.0}}}, {"quantity": "log₁₀ K of exchange, with no outer waters", "methods_and_checks": ["Single points in def2-TZVPD and SMD water, with any CCSD(T) in a local approximation (DLPNO) and near its basis limit, on B3LYP-D4's structures and vibrations of the lowest forms that a learned potential proposed, at 25 °C. Each species' form was chosen by ωB97M-V, allowing for outer waters, and so needn't be its lowest without them, or in another method. We found too few measured constants of this sort to check it. As a rough guide, this is the check of our binding constants. Against 553 binding constants that were measured, or follow from measured constants, ωB97M-V's values with no outer waters were 9.3 powers of ten off on average (185% of their mean size), with a mean error of +9.3."], "members": [{"member": "Ge", "note": "[Ge(OH)₆]²⁻ + H₂O₂ ⇌ [Ge(HO₂)(OH)₅]²⁻ + H₂O.", "ωB97M-V": 3.7, "PBE0-D3(BJ)": 4.1, "r²SCAN-D4": 4.9, "LC-ωPBE-D3(BJ)": 3.6, "CCSD(T)": 4.4}, {"member": "Sn", "note": "[Sn(OH)₆]²⁻ + H₂O₂ ⇌ [Sn(HO₂)(OH)₅]²⁻ + H₂O.", "ωB97M-V": 2.2, "PBE0-D3(BJ)": 2.6, "r²SCAN-D4": 3.3, "LC-ωPBE-D3(BJ)": 2.1, "CCSD(T)": 2.5}, {"member": "Hf", "note": "[Hf(OH)₆]²⁻ + H₂O₂ ⇌ [Hf(O₂)(OH)₄(H₂O)]²⁻ + H₂O. Its record lists a doubt.", "ωB97M-V": 2.8, "PBE0-D3(BJ)": 3.0, "r²SCAN-D4": 4.7, "LC-ωPBE-D3(BJ)": 2.0, "CCSD(T)": 5.1}], "agreement": {"margin": 0.5, "all methods": {"on_each_member's_sign": {"agree": 3, "disagree": 0}, "on_each_pair's_order": {"agree": 1, "disagree": 1, "too_close_to_tell": 1}}, "PBE0-D3(BJ) against ωB97M-V": {"on_each_member's_sign": {"agree": 3, "disagree": 0}, "on_each_pair's_order": {"agree": 2, "disagree": 0, "too_close_to_tell": 1}, "mean_difference": 0.333, "mean_absolute_difference_as_percent_of_the_mean_size": 11.5, "mean_absolute_difference_in_changes_between_members_as_percent_of_their_mean_size": 13.3}, "r²SCAN-D4 against ωB97M-V": {"on_each_member's_sign": {"agree": 3, "disagree": 0}, "on_each_pair's_order": {"agree": 2, "disagree": 0, "too_close_to_tell": 1}, "mean_difference": 1.4, "mean_absolute_difference_as_percent_of_the_mean_size": 48.3, "mean_absolute_difference_in_changes_between_members_as_percent_of_their_mean_size": 53.3}, "LC-ωPBE-D3(BJ) against ωB97M-V": {"on_each_member's_sign": {"agree": 3, "disagree": 0}, "on_each_pair's_order": {"agree": 2, "disagree": 0, "too_close_to_tell": 1}, "mean_difference": -0.333, "mean_absolute_difference_as_percent_of_the_mean_size": 11.5, "mean_absolute_difference_in_changes_between_members_as_percent_of_their_mean_size": 46.7}, "CCSD(T) against ωB97M-V": {"on_each_member's_sign": {"agree": 3, "disagree": 0}, "on_each_pair's_order": {"agree": 2, "disagree": 1}, "mean_difference": 1.1, "mean_absolute_difference_as_percent_of_the_mean_size": 37.9, "mean_absolute_difference_in_changes_between_members_as_percent_of_their_mean_size": 133.3}}}, {"quantity": "the product's shortest bond from the centre to that ligand, in Å", "methods_and_checks": ["B3LYP-D4 in C-PCM water, with no outer waters. Each species' form was chosen by ωB97M-V, allowing for outer waters, and so needn't be its lowest without them, or in another method."], "members": [{"member": "Ge", "note": "In [Ge(HO₂)(OH)₅]²⁻.", "B3LYP-D4": 1.984}, {"member": "Sn", "note": "In [Sn(HO₂)(OH)₅]²⁻.", "B3LYP-D4": 2.158}, {"member": "Hf", "note": "In [Hf(O₂)(OH)₄(H₂O)]²⁻.", "B3LYP-D4": 2.089}]}]}